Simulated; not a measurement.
{"formula": "K2TiHF7", "space_group": "P2_1/m", "property": "Seebeck coefficient against doping and temperature", "of": {"carriers": "electrons"}, "method": {"name": "Boltzmann equation at a constant relaxation time, on HSE06's bands with spin–orbit coupling, as our own script fitted them to its levels and r²SCAN's", "program": "The DFT code and BoltzTraP2 26.3.1", "known_error": "In our only tests with gaps over 1 eV in r²SCAN, on three oxides and TiCoSb, whose gaps reach 2.2 eV, it fell short of all 14 measured coefficients, typically by a third. Our checks add no k-points between the lines that a note describes, so a value can occasionally be off by several times what they show, above all where many bands cross near an edge, as in a supercell."}, "notes": ["Each mass is that of one parabolic band with as many electrons and the same conductivity or Seebeck coefficient.", "The values without an axis are for grains of all orientations side by side. In so low a symmetry the axes are the conductivity's principal ones, which are found anew at each doping and temperature.", "While one sign of carrier conducts, the coefficient depends on how the relaxation time changes with energy, and not on its length. The second set of values has scattering in proportion to the density of states, which in doped crystals missed measurements by more, nearly always falling short, and sometimes had the wrong sign.", "Doping only moves the Fermi level in the static crystal's bands, which is crude at 10²¹ per cm³. Phonon drag and polarons are left out, and whether the crystal can be so doped or so heated isn't calculated.", "The remaining notes are on the crystal's structure and ground state.", "The gap of a halide in r²SCAN is typically 25 to 35% too narrow, by our tests."], "caution": "Some of these results are doubtful; see the notes after them.", "values": {"net_doping_per_cm3": [1e+18, 1e+19, 1e+20, 1e+21], "seebeck_coefficient_microvolt_per_K": {"300 K": [-902, -704, -506, -307], "600 K": [-927, -728, -530, -330], "900 K": [-927, -729, -530, -330]}, "seebeck_coefficient_with_scattering_by_density_of_states_microvolt_per_K": {"300 K": [-920, -722, -523, -324], "600 K": [-942, -743, -544, -345], "900 K": [-938, -740, -541, -341]}, "seebeck_coefficient_by_axis_microvolt_per_K": {"best conducting": {"300 K": [-916, -718, -520, -321], "600 K": [-940, -742, -543, -344], "900 K": [-936, -738, -539, -339]}, "second": {"300 K": [-897, -698, -500, -300], "600 K": [-917, -718, -520, -320], "900 K": [-919, -721, -522, -322]}, "third": {"300 K": [-861, -662, -464, -264], "600 K": [-882, -683, -485, -284], "900 K": [-889, -691, -492, -292]}}, "conductivity_over_relaxation_time_1e18_per_ohm_m_s": {"300 K": [0.00018, 0.0018, 0.018, 0.18], "600 K": [0.00014, 0.0014, 0.014, 0.14], "900 K": [0.00011, 0.0011, 0.011, 0.11]}, "conductivity_over_relaxation_time_by_axis_1e18_per_ohm_m_s": {"best conducting": {"300 K": [0.00026, 0.0026, 0.026, 0.26], "600 K": [0.00023, 0.0023, 0.023, 0.22], "900 K": [0.00019, 0.0019, 0.019, 0.19]}, "second": {"300 K": [0.00022, 0.0022, 0.022, 0.22], "600 K": [0.00016, 0.0016, 0.016, 0.15], "900 K": [0.00012, 0.0012, 0.012, 0.12]}, "third": {"300 K": [5.9e-05, 0.00059, 0.0059, 0.057], "600 K": [3.1e-05, 0.00031, 0.0031, 0.03], "900 K": [2.1e-05, 0.00021, 0.0021, 0.02]}}, "fermi_level_above_the_conduction_band_bottom_eV": {"300 K": [-0.23, -0.17, -0.11, -0.05], "600 K": [-0.49, -0.37, -0.25, -0.13], "900 K": [-0.76, -0.58, -0.4, -0.22]}, "conductivity_mass_in_electron_masses": {"300 K": [160, 160, 160, 160], "600 K": [200, 200, 200, 210], "900 K": [260, 260, 260, 260]}, "seebeck_mass_in_electron_masses": {"300 K": [24, 24, 24, 23], "600 K": [14, 14, 14, 14], "900 K": [9.6, 9.6, 9.5, 9.3]}, "highest_power_factor_over_relaxation_time_1e10_W_per_m_K2_s": {"300 K": 1.7, "600 K": 1.5, "900 K": 1.2}, "doping_at_that_power_factor_per_cm3": {"300 K": 1e+21, "600 K": 1e+21, "900 K": 1e+21}, "seebeck_coefficient_at_that_power_factor_microvolt_per_K": {"300 K": -307, "600 K": -330, "900 K": -330}, "gap_of_these_bands_eV": 7.21}, "structure": {"cell": {"a": 6.247, "b": 5.897, "c": 8.795, "beta": 99.77}, "sites": [["K", "2e", 0.1785, 0.25, 0.166], ["K", "2e", 0.7658, 0.25, 0.5098], ["Ti", "2e", 0.3046, 0.25, 0.7137], ["H", "2e", 0.656, 0.25, 0.957], ["F", "2e", 0.2138, 0.25, 0.4993], ["F", "2e", 0.4091, 0.25, 0.93], ["F", "2e", 0.8097, 0.25, 0.9565], ["F", "4f", 0.0989, 0.027, 0.727], ["F", "4f", 0.4908, 0.5267, 0.312]], "relaxed_in": "r²SCAN", "starting_structure": "a calculated one from the Materials Project"}, "ground_state": {"method": "r²SCAN", "program": "dft", "energy_above_hull_meV_per_atom": 0, "magnetic_order": "none"}, "notes_on_the_results": {"notes": ["The electrons are so heavy that they may hop rather than move in bands, which the calculation assumes.", "The bands are r²SCAN's, corrected by a fit to HSE06's own levels at 36 k-points. Near the edges the fit misses a point that is left out of it by about 1 meV, on average.", "The bands have a gap of 7.21 eV, against a gap of 5.54 eV in r²SCAN with spin–orbit coupling.", "Within 0.3 eV of their bottom, the conduction bands have minima at the zone-boundary point k = (0, 0, 0.5) (one valley), at the zone-boundary point k = (0.5, 0.5, 0) (one valley, 0.01 eV higher), at the zone-boundary point k = (0.5, 0, −0.5) (one valley, 0.04 eV higher), at the zone-boundary point k = (0, 0.5, 0) (one valley, 0.05 eV higher) and further off at other points. Here k is in the reciprocal axes of the conventional cell. Valleys with a barrier of under 15 meV between them count as one. Where two bands cross, the interpolation can make the crossing look like a valley.", "The sums count the calculated bands' states within 1.2 eV of the band edges, with BoltzTraP2's limit on the Fermi function's argument (fd._FD_XMAX) set to 60. For the second set, our script finds the mean squared velocity at each energy in bins of 0.005 meV, on up to eight randomly shifted k-meshes.", "BoltzTraP2 interpolated the bands from 605 k-points that symmetry leaves distinct, and misses further points near the edges by about 1 meV. The crystal's lattice planes lie up to 8.7 Å apart, so each k-point near a band edge was put on a line of 16 across the zone, at right angles to those planes. As a check, the sums were repeated with lines of half as many, and with a Fourier series that is smoother from one line to the next, each time with other random shifts. That changes the given tables of Seebeck coefficients and conductivities by 1% or less, with a coefficient's size taken as at least 86 μV/K and at most 500.", "The highest power factor is sought among the dopings of 10¹⁷ to 10²¹ per cm³ that give the coefficient the carriers' own sign, and leave the Fermi level within 0.5 eV of the gap. At 300, 600 and 900 K it is still rising at one of those limits."]}, "run_times": {"this_property": ["r²SCAN+SOC single point with band energies, 3 runs (22 atoms, 36 k-points): from 16 s (bands at 40 k-points) to 27 s (bands at 28 k-points) on 16 vCPUs, summing to 60 s.", "Gaussian-process model of a hybrid's correction to the bands, 3 runs: 1 to 2 s each on 4 vCPUs (AMD EPYC), summing to 4 s.", "HSE06+SOC single point with band energies, 2 runs (22 atoms, 12 k-points, light settings): 70 s (bands at 12 k-points) and 5.2 min (bands at 18 k-points) on 16 vCPUs.", "r²SCAN+SOC single point with band energies, 7 runs (22 atoms, 36 k-points): from 46 s (bands at 82 k-points) to 2.5 min (bands at 81 k-points) on 16 vCPUs (Intel Xeon), summing to 9.8 min.", "BoltzTraP2, band interpolation and Boltzmann transport, 3 runs (22 atoms, 28 bands): from 49 s (305 irreducible k-points) to 52 s (605 irreducible k-points) on 4 vCPUs (Intel Xeon), summing to 2.5 min.", "BoltzTraP2, band interpolation and search for valleys (22 atoms, 28 bands, 40 irreducible k-points): 3 s on 4 vCPUs (Intel Xeon).", "Together these used 4.8 vCPU-hours."]}}